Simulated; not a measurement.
{"formula": "LiFe(HPO3)2", "space_group": "I-42d", "property": "orbital make-up of the electronic states", "method": {"name": "r²SCAN+U (U = 2.5 eV on Fe), with Löwdin's projections of the states", "program": "our DFT code", "known_error": "In our tests on eleven compounds of Cr to Ni, VASP's U, which acts on other orbitals than our DFT code's, gave the d states 1 to 9 points more of the valence edge, in one made the lowest empty state another band's, and moved the d states' centre up by up to 0.4 eV and the anion's p down by up to 0.6 in the five where those were compared, while another choice of orbitals often changes a share by 10 to 60% of itself."}, "notes": ["Our DFT code projects the states on free atoms' orbitals, made orthogonal by Löwdin's method, and our own script averages over energy, so counts and shares are approximate.", "A shell's centre is the mean energy of the middle 80% of its filled states, over all its element's atoms, and its marks are the means around their 10% and 90% points. Its count includes its share of the bonds, so a formally empty shell has one too.", "What a shell has below the lowest energy that is counted, as in the 2s bands of N, O and F, is left out, so its count can be short.", "Energies are from the valence-band top, and states are counted down to −12 eV. A shell may have gaps between its marks, so its centre is a mean and needn't be a level. Weight in a distant band can pull a mark far out, and the centre too.", "The U lowers the filled states of the shell that it acts on and raises the empty ones, so these figures depend on its size.", "The shares of the highest filled and the lowest empty state are means over any states that are degenerate with them. Those within 0.3 eV can differ, since a flatter band nearby can outweigh that state.", "The rest of the states lies in shells that aren't named, such as most elements' outer s, or in no orbital, as between the atoms. Most metals' empty p shells aren't projected on, so their neighbours' counts and shares take in part of that weight.", "The remaining notes are on the crystal's structure and ground state.", "In our tests on oxides, the gap in r²SCAN with a U missed measured ones by 0.5 eV on average, and was about as often too wide as too narrow.", "r²SCAN+U can choose the wrong magnetic order, or give one to a crystal that really has none."], "values": {"filled_shells": {"Fe 3d": {"electrons_per_atom": 5.6, "centre_eV": -5.56, "lower_mark_eV": -7.3, "upper_mark_eV": -1.7}, "H 1s": {"electrons_per_atom": 1.0, "centre_eV": -3.57, "lower_mark_eV": -8.1, "upper_mark_eV": -0.6}, "P 3p": {"electrons_per_atom": 1.4, "centre_eV": -5.13, "lower_mark_eV": -6.9, "upper_mark_eV": -2.5}, "O 2p": {"electrons_per_atom": 5.1, "centre_eV": -2.58, "lower_mark_eV": -6.3, "upper_mark_eV": -0.6}}, "shares_within_0.3_eV_of_the_valence_band_top_percent": {"O 2p": 86, "Fe 3d": 10, "H 1s": 1, "P 3p": 1, "the rest": 3}, "shares_within_0.3_eV_of_the_conduction_band_bottom_percent": {"Fe 3d": 91, "O 2p": 7, "P 3p": 1, "the rest": 1}, "shares_of_the_highest_filled_state_percent": {"O 2p": 86, "Fe 3d": 10, "H 1s": 1, "P 3p": 1, "the rest": 2}, "shares_of_the_lowest_empty_state_percent": {"Fe 3d": 94, "O 2p": 4, "P 3p": 1, "the rest": 1}}, "structure": {"cell": {"a": 10.606, "c": 9.981}, "sites": [["Li", "8d", 0.0619, 0.25, 0.125], ["Fe", "8d", 0.7823, 0.25, 0.125], ["H", "16e", 0.0682, 0.6195, 0.8382], ["P", "16e", 0.0534, 0.7499, 0.8486], ["O", "16e", 0.0725, 0.7121, 0.2541], ["O", "16e", 0.0777, 0.2158, 0.7999], ["O", "16e", 0.1563, 0.688, 0.4875]], "relaxed_in": "r²SCAN+U (U = 2.5 eV on Fe)", "starting_structure": "a measured one from the Crystallography Open Database"}, "ground_state": {"method": "r²SCAN+U", "program": "our DFT code", "energy_above_hull_meV_per_atom": 43, "magnetic_order": "antiferromagnetic"}, "run_times": {"this_property": ["Our DFT code, r²SCAN+U single point with density of states (48 atoms, 4×4×4 k-mesh, 8×8×8 k-mesh for the density of states, spin-polarised): 7.1 min on 16 vCPUs (AMD EPYC)."]}}